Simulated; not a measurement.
{"formula": "Y2Ir4CuSi3", "space_group": "P-4m2", "property": "orbital make-up of the electronic states", "method": {"name": "r²SCAN, with Löwdin's projections of the states", "program": "our DFT code", "known_error": "In our tests on 61 crystals, our DFT code and VASP agreed within 0.05 eV on a centre and 1 point on a share nine times in ten, but another choice of orbitals often changes a share by 10 to 60% of itself, and typically moves a centre by 0.1 eV, or by 0.3 for an early metal's d and 0.7 for a metal's p."}, "notes": ["Our DFT code projects the states on free atoms' orbitals, made orthogonal by Löwdin's method, and our own script averages over energy, so counts and shares are approximate.", "A shell's centre is the mean energy of the middle 80% of its filled states, over all its element's atoms, and its marks are the means around their 10% and 90% points. Its count includes its share of the bonds, so a formally empty shell has one too.", "Energies are from the Fermi level, and states are counted down to −12 eV, or −17 for Y 4d and Si 3p. A shell may have gaps between its marks, so its centre is a mean and needn't be a level. Weight in a distant band can pull a mark far out, and the centre too.", "Densities of states are of both spins, and are converged to about 5%, except beside narrow peaks and in dips. Those at the Fermi level are averaged over about 0.1 eV, so beside a steep edge they take in its tail.", "The rest of the states lies in shells that aren't named, such as most elements' outer s, or in no orbital, as between the atoms. Most metals' empty p shells aren't projected on, so their neighbours' counts and shares take in part of that weight.", "The d shell of Y is wide enough to take in part of the neighbours' states, so its weight in the filled states and at the Fermi level can be too high.", "These states are calculated without spin–orbit coupling, which would split Ir 5d."], "values": {"filled_shells": {"Y 4d": {"electrons_per_atom": 2.0, "centre_eV": -3.11, "lower_mark_eV": -7.7, "upper_mark_eV": -0.5}, "Ir 5d": {"electrons_per_atom": 8.2, "centre_eV": -3.42, "lower_mark_eV": -5.8, "upper_mark_eV": -1.4}, "Cu 3d": {"electrons_per_atom": 9.7, "centre_eV": -3.25, "lower_mark_eV": -4.7, "upper_mark_eV": -1.5}, "Si 3p": {"electrons_per_atom": 2.8, "centre_eV": -4.46, "lower_mark_eV": -6.6, "upper_mark_eV": -1.2}}, "states_at_the_fermi_level_per_eV_per_atom": 0.53, "mean_states_per_eV_per_atom_in_ranges_from_the_fermi_level": {"−1.5 to 0 eV": 0.46, "−0.3 to 0 eV": 0.4, "0 to 0.3 eV": 0.63, "0 to 1.5 eV": 0.47}, "shares_at_the_fermi_level_percent": {"Ir 5d": 31, "Y 4d": 27, "Si 3p": 24, "Cu 3d": 4, "the rest": 15}, "states_at_the_fermi_level_per_eV_per_atom_of_its_element": {"Y 4d": 0.7, "Ir 5d": 0.41, "Cu 3d": 0.2, "Si 3p": 0.42}}, "structure": {"cell": {"a": 4.089, "c": 9.907}, "sites": [["Y", "2g", 0, 0.5, 0.2548], ["Ir", "1a", 0, 0, 0], ["Ir", "1b", 0.5, 0.5, 0], ["Ir", "2g", 0, 0.5, 0.6352], ["Cu", "1c", 0.5, 0.5, 0.5], ["Si", "1d", 0, 0, 0.5], ["Si", "2g", 0, 0.5, 0.8712]], "relaxed_in": "r²SCAN", "starting_structure": "a calculated one from the Alexandria database"}, "ground_state": {"method": "r²SCAN", "program": "our DFT code", "energy_above_hull_meV_per_atom": 38, "magnetic_order": "none"}, "notes_on_the_results": {"notes": ["Within 1.5 eV of the Fermi level the density of states, per eV and atom and averaged over about 0.1 eV, is highest (0.67) at +1.35 eV. Within 1.5 eV of the Fermi level it is lowest (0.25) at +0.50 eV."]}, "run_times": {"this_property": ["Our DFT code, r²SCAN single point with density of states (10 atoms, 324 k-points, 1,792-point k-mesh for the density of states): 30 s on 16 vCPUs (AMD EPYC)."]}}